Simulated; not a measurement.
{"formula": "Ac2NiMnO6", "space_group": "C2/m", "property": "relaxed structure and formation energy", "method": {"name": "r²SCAN+U (U = 2.4 eV on Ni and 1.7 eV on Mn)", "program": "dft", "known_error": "On oxides and halides with a U in our tests, it missed measured formation enthalpies by 0.03 eV per atom and volumes by 1% on average."}, "notes": ["A learned potential took the relaxation's first steps, and DFT finished it. No distortion of lower symmetry was looked for, except any that an order of spins or orbitals brings, so the crystal may be unstable against one.", "The values with spin–orbit coupling rest on a further run, with no atom moved and the spins started along c. All the others leave it out.", "The hull is built from a list of measured and predicted phases of these elements, in the same method. Most of those were relaxed by a learned potential and then loosely by DFT, which in a few left the potential's cell as it was.", "The energies of the metals with a U, and of O₂, F₂ and Cl₂, each have a shift that is fitted to measured formation enthalpies.", "A label such as O1 counts that element's sites, in the structure's order.", "The formation energy is relative to Ni's fitted energy, Mn's fitted energy, fcc Ac and O₂'s fitted energy.", "Our list of phases has no other structure of this formula, so none was compared.", "Actinium has no stable isotope, so this crystal is radioactive.", "In our tests on oxides, the gap in r²SCAN with a U missed measured ones by 0.5 eV on average, and was about as often too wide as too narrow.", "r²SCAN+U can choose the wrong magnetic order, or give one to a crystal that really has none."], "structure": {"cell": {"a": 9.626, "b": 5.552, "c": 5.577, "beta": 125.38}, "sites": [["Ni", "2a", 0, 0, 0], ["Mn", "2d", 0, 0.5, 0.5], ["Ac", "4i", 0.25, 0, 0.7496], ["O", "4i", 0.2578, 0, 0.2272], ["O", "8j", 0.0156, 0.2574, 0.2738]], "relaxed_in": "r²SCAN+U (U = 2.4 eV on Ni and 1.7 eV on Mn)", "before_relaxation": {"source": "a calculated one from the Alexandria database", "space_group": "C2/m", "cell": {"a": 9.715, "b": 5.59, "c": 5.651, "beta": 125.47}, "sites": [["Ni", "2a", 0, 0, 0], ["Mn", "2d", 0, 0.5, 0.5], ["Ac", "4i", 0.25, 0, 0.7483], ["O", "4i", 0.2572, 0, 0.2086], ["O", "8j", 0.0257, 0.2562, 0.2835]]}}, "values": {"formation_energy_eV_per_atom": -2.844, "energy_above_hull_meV_per_atom": 0, "band_gap_eV": 1.52, "gap_is_direct": false, "least_direct_gap_eV": 2.32, "density_g_per_cm3": 9.07, "volume_Å3_per_atom": 12.15, "magnetic_order": "ferromagnetic", "kind_of_order_is_decided_in_this_method": true, "net_moment_μB_per_formula_unit": 5.0, "formation_energy_with_spin_orbit_eV_per_atom": -2.839, "band_gap_with_spin_orbit_eV": 1.51, "dimensions_of_bonding": 3, "is_polar": false, "nearest_neighbours_Å": {"Mn–O": 1.91, "Ni–O": 2.03, "Ac–O": 2.62}, "neighbours": {"Ni": "6 O at 2.03 Å [NiO₆ octahedron]", "Mn": "6 O at 1.91 Å [MnO₆ octahedron]", "Ac": "12 O at 2.62 to 2.96 Å [AcO₁₂ cuboctahedron]", "O1": "1 Mn at 1.91 Å, 1 Ni at 2.03 Å (Mn–O–Ni 170°) and 4 Ac (1 at 2.62, 2 at 2.78 and 1 at 2.96 Å)", "O2": "1 Mn at 1.91 Å, 1 Ni at 2.03 Å (Mn–O–Ni 173°) and 4 Ac (2 at 2.69 and 2 at 2.87 Å)"}, "shortest_distances_of_other_pairs_Å": {"Ni–Ac": 3.4, "Mn–Ac": 3.4, "Ac–Ac": 3.92, "Ni–Mn": 3.92}, "lowest_mixture_of_other_formulas": [{"formula": "Ac4Ni3MnO12", "space_group": "P2/m", "share_of_atoms": 0.5, "formation_energy_eV_per_atom": -2.659, "structure_is_by_analogy": true}, {"formula": "Ac4NiMn3O12", "space_group": "P2/m", "share_of_atoms": 0.5, "formation_energy_eV_per_atom": -2.932, "structure_is_by_analogy": true}], "energy_above_that_mixture_meV_per_atom": -48}, "notes_on_the_results": {"notes": ["Through its 6 O, Ni shares faces with 8 Ac, and corners with 6 Mn. Through its 6 O, Mn shares faces with 8 Ac, and corners with 6 Ni. Through its 12 O, Ac shares faces with 4 Ni, 4 Mn and 6 Ac, and corners with 12 Ac.", "The relaxed crystal is itself among the listed phases, one built by analogy with a form of Pr₂NiMnO₆.", "Occupations of the d shells' natural orbitals, out of 1 for each spin, with U = 1.7 eV on Mn and 2.4 eV on Ni: Ni, majority 1.00 × 3, 0.97 × 2 and minority 0.99 × 3, 0.16 × 2; Mn, majority 0.99 × 3, 0.53 × 2 and minority 0.29, 0.28, 0.13 × 3.", "The band gap is indirect, from the zone-boundary point k = (1, 0, −0.5) to the zone-boundary point k = (1, 0, 0). Both edges of the gap belong to the majority spin. The least direct gap within one spin lies at the zone-boundary point k = (1, 0, 0). Here k is in the reciprocal axes of the conventional cell."]}, "run_times": {"relaxation_and_ground_state": ["The learned potential PET-OMat, first guess at the structure, which DFT may not use (10 atoms): 9 s on 4 vCPUs (Intel Xeon).", "r²SCAN+U single point, 14 runs: from 8 s (10 atoms, 48 k-points, light settings) to 73 s (20 atoms, 24 k-points, spin-polarised, light settings) on 4 vCPUs (Intel Xeon), summing to 9.0 min.", "r²SCAN+U single point, 4 runs (spin-polarised): from 19 s (10 atoms, 300 k-points) to 61 s (20 atoms, 150 k-points) on 16 vCPUs, summing to 2.4 min.", "r²SCAN+U relaxation, 5 runs (spin-polarised): from 41 s (10 atoms, 4×4×4 k-mesh, 7 steps) to 20 min (40 atoms, 96 k-points, 2 steps) on 16 vCPUs, summing to 44 min.", "r²SCAN+U single point with band energies, 4 runs (10 atoms, 384 k-points, spin-polarised): from 17 s (bands at 6 k-points) to 50 s (bands at 143 k-points) on 16 vCPUs, summing to 2.3 min.", "r²SCAN+U single point with band energies (10 atoms, 48 k-points, bands at 14 k-points, spin-polarised): 37 s on 4 vCPUs (Intel Xeon).", "r²SCAN+U+SOC single point with band energies (10 atoms, 48 k-points, bands at 14 k-points): 30 s on 16 vCPUs (AMD EPYC).", "Together these used 14 vCPU-hours."]}}